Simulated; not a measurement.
{"title": "HF breaking the Zr–N back bond of (*N)₂ZrF₂, on β-Si₃N₄(0001) with 6.0 NH₂ and 6.0 NH per nm² (after 1 HF)", "sort": "cleavage of a back bond", "process": "chemical etching, by neutral molecules or atoms in a vacuum, with no ions, light or solvent", "equation": "(*N)₂ZrF₂ + HF(g) → (*N)ZrF₃ + *NH", "notation": "A star marks an atom that is bound to the rest of the solid, a dot a dangling bond, and (g) one molecule or atom in the gas.", "surface": "β-Si₃N₄(0001) with 6.0 NH₂ and 6.0 NH per nm². Zr took the place of the reacting Si atom. On the reacting Zr atom, F took the place of NH₂. The surface had already been through (*N)₂(*NH)ZrF + HF(g) → (*N)₂ZrF₂···*NH₂. Each earlier step gave the lowest such product that a search found, whatever its barrier. The reacting atom also has a dative bond to *NH, which the step's equation leaves out. The reacting atom also has a dative bond to *NH, which the step's equation leaves out. The reacting atom also has a dative bond to *NH₂, which the step's equation leaves out.", "molecules": ["HF, hydrogen fluoride"], "series": [{"series": "A molecule breaks one of a surface atom's bonds (the proton's relay: none; the surface: β-Si₃N₄(0001) with 6.0 NH₂ and 6.0 NH per nm²; the site: 1; the bond: to *N (a back bond); the atom's end groups: F₂; the atom's bonds to the solid: 2; the earlier steps: 1 × HF; the reacting element: Zr)", "what_changes": "the etchant", "here": "HF"}, {"series": "A molecule breaks one of a surface atom's bonds (the etchant: HF; the surface: β-Si₃N₄(0001) with 6.0 NH₂ and 6.0 NH per nm²; the site: 1; the bond: to *N (a back bond); the atom's end groups: F₂; the atom's bonds to the solid: 2; the earlier steps: 1 × HF; the reacting element: Zr)", "what_changes": "the proton's relay", "here": "none"}, {"series": "A molecule breaks one of a surface atom's bonds (the etchant: HF; the proton's relay: none; the surface: β-Si₃N₄(0001) with 6.0 NH₂ and 6.0 NH per nm²; the site: 1; the bond: to *N (a back bond); the atom's end groups: F₂; the atom's bonds to the solid: 2; the earlier steps: 1 × HF)", "what_changes": "the reacting element", "here": "Zr"}, {"series": "A molecule breaks one of a surface atom's bonds (the etchant: HF; the proton's relay: none; the surface: β-Si₃N₄(0001) with 6.0 NH₂ and 6.0 NH per nm²; the site: 1; the atom's end groups at first: F; the reacting element: Zr; the kind of bond: one to the solid; the earlier steps' gas: HF)", "what_changes": "the number of earlier steps on that atom", "here": "1, (*N)₂ZrF₂, bond to *N (a back bond)"}], "method": {"slab": "The slab was cut from the bulk crystal, with five atomic planes. Its lowest layers are held at the bulk's places, and their cut bonds are capped with H. Its top was annealed with the learned potential PET-MAD-S 1.6, and r²SCAN+rVV10 then chose among several forms. For this record DFT relaxed all but the 60 held atoms of the slab's 159 (ZrSi₄₄N₆₈H₄₄F₂), in a periodic cell of 13.16 by 13.16 Å at 120° (1.50 nm²) that is 25 Å high. The cell's sides and the held atoms' places were set beforehand, with our DFT code, another plane-wave PAW code.", "dft": "Plane-wave PAW DFT in VASP 6.6.1, with a cutoff of 500 eV, the Γ point alone, Gaussian smearing of 0.01 eV and a dipole correction. Each gas is one molecule in a box, at the same cutoff. The PAW datasets are VASP's F_GW_new, H_GW, N_GW_new, Si and Zr_sv_GW, whose projectors are applied in real space on slabs. Structures were converged on r²SCAN+rVV10's own forces, to 0.03 eV/Å unless a doubt says otherwise, by our optimiser, in which a learned potential only chooses the next point. Each energy is then a single point from a fresh start, with its total moment held at a whole number. Where a closed shell on a slab had orbitals that polarise easily, or a narrow gap, a start with opposed moments was tried too, and a triplet if that won, if the gap was narrow or, in r²SCAN+rVV10, if one atom had filled and empty levels close together. A molecule with a small gap was tried at other total moments. Other methods began from r²SCAN+rVV10's moments, and on a slab kept an open shell's total. The lowest state is given, and that search can miss a lower one. The values in HSE06-D3(BJ), rev-vdW-DF2 and RPBE are such single points on r²SCAN+rVV10's structures, and not those methods' own minima or saddles. RPBE has no dispersion term, so can put a state that dispersion binds, as it does a large adsorbed molecule, far too high. Short launches in RPBE start each run, seed its spins, and print the charges of r²SCAN+rVV10's orbitals, which they then hold still. Their energies and forces, of which VASP can warn, aren't used. HSE06's exact exchange is on VASP's coarser grid (PRECFOCK = Fast), which by an estimate puts about 1% of such cases off by 0.02 to 0.05 eV, or over 10% of a small value.", "search": "Paths were searched with the potential PET-MAD (PET-MAD-S 1.6, learned from r²SCAN without spin), with D3(BJ) added. From 2 choices of reacting atoms it relaxed 306 poses with the bonds half made, tried to climb from 25 of them to saddles, and drove the bonds from 78 other starts, and found 49 paths, repeats included. One of the lowest paths was then tried in DFT. Each saddle has a negative curvature in DFT, and was followed down on both sides. A lower path, or another reaction altogether, may exist. Any barrier between the gas and the path's start wasn't searched for in DFT. Beside those counts, a second search from 29 new starts, with another learned potential, offered DFT no further path. The lowest product was also sought by a second search, from new starts. Adsorbed forms were then sought again, by 226 relaxations on PET-MAD, this time also keeping those in which a proton passes to a base. Some began on the nearby NH₂ groups, which was only tried for hydrogen halides. DFT relaxed 1 of the new forms, which gave the adsorbed complex. ", "zero_point_terms": "They are harmonic, from the vibrations of 8 atoms at and around the reacting bonds, with all the others held. DFT's are from central differences of 0.03 Å, which soften the turning of an X–H, so that a free H₂'s or HF's reads up to about 200i cm⁻¹. "}, "known_errors": ["Where 17 saddles from the same search were set against experiments, mostly for small molecules on silicon and metals, r²SCAN+rVV10's energy from the gas was off by 0.38 eV on average (70% of their mean size), and too low in 16. Against seven measured activation energies of eliminations from silanes, halodisilanes and germanes in the gas, r²SCAN+rVV10 with zero-point terms was off by 0.18 eV on average (8%), and missed our mark on the changes between like reactions (0.28 eV off, or about 100% of their mean size). On those molecules ωB97M-V (7%) and CCSD(T) (5%) met our marks. The highest step of one atom's removal didn't predict the measured activation energies of eight whole etches of Si and SiO₂, and missed our mark. Three of those, all by halogens or their atoms, had a stage for which no path to a stable product was found, and the other five were off by 0.8 eV on average (about 80%). These checks, and any counts of repeated searches, are from calculations in our DFT code, another code. The quickest 26 of 28 steps that were searched afresh in both codes had the same sort of outcome, though in one a search found only a part of the path. Their r²SCAN+rVV10 barriers and other energies differed by a mean 0.018 eV (under 2%), and by at most 0.05 eV but for two reaction energies (0.13 and 0.28 eV), whose searches probably found different products. The other 2 weren't compared.", "In a random 44 steps with a whole barrier, a harder search from another seed moved that by a mean 0.04 eV (3%), and lowered no highest saddle by over 0.05 eV, but in two it found only a barrier 0.3 or 0.5 eV (5 or 48%) higher. Of eight with a partial or stray path, it lowered one by 1.05 eV (75% of those barriers' mean). Of 11 with no barrier, it gave a saddle in one. ", "Energies are electronic ones, extrapolated to no smearing, with no zero-point, thermal or entropy terms and no spin–orbit coupling. They hold for this slab and coverage, and the slab's size wasn't varied for this case.", "A lower adsorbed form may still lie nearby. ", "A surface that earlier steps prepared may not be in its lowest form. "], "doubts": ["The crystal's own narrow channels run straight through the slab, to its held back.", "Some of these results are doubtful; see the notes after them."], "reacting_bonds": {"mechanism_searched": "The reacting Zr atom gains F, and the N atom from which it parts gains H.", "site_and_mechanism": "directly", "bonds_to_form": ["Zr85–F160", "N79–H161"], "bonds_to_break": ["F160–H161", "Zr85–N79"]}, "outcome": "One saddle was found on the path. ", "values": [{"quantity": "barrier, for a later part of the step", "definition": "The energy of the saddle less that of the path's start.", "eV": {"r²SCAN+rVV10": 0.22, "HSE06-D3(BJ)": 0.2, "rev-vdW-DF2": 0.16, "RPBE": -0.15}, "agreement": "The slab's 3 methods with dispersion span 0.06 eV, or 27% of r²SCAN+rVV10's value. RPBE, without dispersion, has the opposite sign to r²SCAN+rVV10.", "zero_point_term_to_add_eV": {"r²SCAN+rVV10": -0.01}}, {"quantity": "saddle's energy from the gas, for a later part of the step", "definition": "The energy of the saddle less that of the reactants apart. It's negative where the saddle lies below the gas's level.", "eV": {"r²SCAN+rVV10": -0.81, "HSE06-D3(BJ)": -0.65, "rev-vdW-DF2": -0.71, "RPBE": -0.6}, "agreement": "The slab's 3 methods with dispersion agree on the sign, and span 0.16 eV, or 20% of r²SCAN+rVV10's value. RPBE, without dispersion, has the same sign as r²SCAN+rVV10.", "zero_point_term_to_add_eV": {"r²SCAN+rVV10": 0.1}}, {"quantity": "reverse barrier, for a part of the step", "definition": "The energy of the saddle less that of the path's end.", "eV": {"r²SCAN+rVV10": 0.6, "HSE06-D3(BJ)": 0.6, "rev-vdW-DF2": 0.6, "RPBE": 0.64}, "agreement": "The slab's 3 methods with dispersion span 0.00 eV, or 0% of r²SCAN+rVV10's value.", "zero_point_term_to_add_eV": {"r²SCAN+rVV10": -0.01}}, {"quantity": "largest rise, for a part of the step", "definition": "Each method's own largest rise from one state to a later one, between the reactants and the products, among the states that it calculated. In r²SCAN+rVV10 it's from the path's start to the saddle.", "eV": {"r²SCAN+rVV10": 0.22, "HSE06-D3(BJ)": 0.2, "rev-vdW-DF2": 0.16, "RPBE": 0.0}, "agreement": "The slab's 3 methods with dispersion span 0.06 eV, or 27% of r²SCAN+rVV10's value.", "zero_point_term_to_add_eV": {"r²SCAN+rVV10": -0.01}}, {"quantity": "adsorption energy", "definition": "The energy of the adsorbed complex less that of the reactants apart. It's negative where the gas binds, before it reacts. Only places near the reacting sites were searched.", "eV": {"r²SCAN+rVV10": -0.86, "HSE06-D3(BJ)": -0.76, "rev-vdW-DF2": -0.8, "RPBE": -0.45}, "agreement": "The slab's 3 methods with dispersion agree on the sign, and span 0.10 eV, or 12% of r²SCAN+rVV10's value. RPBE, without dispersion, has the same sign as r²SCAN+rVV10.", "zero_point_term_to_add_eV": {"r²SCAN+rVV10": 0.04}}, {"quantity": "reaction energy", "definition": "The energy of the path's end less that of the reactants apart. It's negative where the step releases energy. The product is the minimum in which this path ends, and may not be the lowest.", "eV": {"r²SCAN+rVV10": -1.41, "HSE06-D3(BJ)": -1.25, "rev-vdW-DF2": -1.31, "RPBE": -1.24}, "agreement": "The slab's 3 methods with dispersion agree on the sign, and span 0.16 eV, or 11% of r²SCAN+rVV10's value. RPBE, without dispersion, has the same sign as r²SCAN+rVV10.", "zero_point_term_to_add_eV": {"r²SCAN+rVV10": 0.11}}], "notes": ["A separate search over sites and conformers found no product of this equation alone that lies more than 0.05 eV below this path's.", "No rate is given, since the barrier or the vibrations that were calculated don't support one."], "states": {"about": "All of these are r²SCAN+rVV10's, unless a key names another method. An atom's number is its place in the cell, and a bonded neighbour is any atom within about 1.3 times the sum of the covalent radii, which at a saddle can be a mere contact. Energies count from the surface before the step, with any arriving gas far away. An imaginary wavenumber is from DFT's curvature along a direction that the optimiser's model gave, so its size is roughly a lower limit. Stiff vibrations are the harmonic ones above 1300 cm⁻¹, of the atoms around the reacting bonds alone. A slab's gap and edges are those of the whole thin slab at its k-points, surface states and underside included, so they aren't the material's own. Where a molecule has no bound empty level, its LUMO is a state of its box. The dipole is the whole cell's, and is positive where its positive end is on top. Bader's charges are from VASP's smooth valence density, in basins that critic2 found, and in tests lay up to 0.23 e from those of our DFT code (about 6% of Si's, and 10% of H's). ", "in_order": [{"state": "the surface before the step", "is": "a minimum", "lengths_Å": {"Zr85–N79": 2.1}, "bonded_neighbours_Å": {"N79": "Si67 1.69, Si43 1.70, Zr85 2.10", "Zr85": "F157 2.00, F158 2.01, N79 2.10, N94 2.12, N99 2.30, N103 2.76, N100 2.79"}, "bader_charges_e": {"N79": -2.15, "Zr85": 2.6}, "gap_eV": {"r²SCAN+rVV10": 3.81, "HSE06-D3(BJ)": 4.49}, "band_edges_from_the_vacuum_eV": {"r²SCAN+rVV10": {"highest_filled": -4.74, "lowest_empty": -0.93}, "HSE06-D3(BJ)": {"highest_filled": -5.35, "lowest_empty": -0.86}}, "dipole_e_Å": 0.34}, {"state": "the arriving gas", "is": "a molecule of HF", "lengths_Å": {"F160–H161": 0.92}, "stiff_vibrations_per_cm": [4055], "bonded_neighbours_Å": {"F160": "H161 0.92", "H161": "F160 0.92"}, "bader_charges_e": {"F160": -0.77, "H161": 0.77}, "homo_lumo_gap_eV": {"r²SCAN+rVV10": 9.72, "HSE06-D3(BJ)": 10.73}}, {"state": "the adsorbed complex", "is": "a minimum off the path, the lowest that was found with the gas whole, which may lie at another site", "energy_eV": -0.86, "lengths_Å": {"F160–H161": 1.06, "H161–N139": 1.39, "F160–H128": 2.05}, "stiff_vibrations_per_cm": [1312, 1698], "bonded_neighbours_Å": {"H128": "N104 1.02", "N139": "H145 1.02, H143 1.02, Si88 1.78", "F160": "H161 1.06", "H161": "F160 1.06"}, "bader_charges_e": {"H128": 0.48, "N139": -1.6, "F160": -0.81, "H161": 0.67, "sum over the atoms from the gas": -0.14}, "gap_eV": {"r²SCAN+rVV10": 3.7, "HSE06-D3(BJ)": 4.68}, "dipole_e_Å": 0.11}, {"state": "the path's start", "is": "a minimum", "energy_eV": -1.03, "lengths_Å": {"Zr85–F160": 1.98, "N79–H161": 1.03, "F160–H161": 3.1, "Zr85–N79": 2.57}, "stiff_vibrations_per_cm": [3274], "bonded_neighbours_Å": {"N79": "H161 1.03, Si43 1.75, Si67 1.76, Zr85 2.57", "Zr85": "F157 1.94, F160 1.98, F158 2.00, N94 2.19, N99 2.28, N79 2.57", "F160": "Zr85 1.98", "H161": "N79 1.03"}, "bader_charges_e": {"N79": -2.01, "Zr85": 2.71, "F160": -0.75, "H161": 0.44, "sum over the atoms from the gas": -0.31}, "gap_eV": {"r²SCAN+rVV10": 3.95, "HSE06-D3(BJ)": 4.76}, "dipole_e_Å": 0.05}, {"state": "the saddle", "is": "a saddle", "energy_eV": -0.81, "lengths_Å": {"Zr85–F160": 1.93, "N79–H161": 1.02, "F160–H161": 2.78, "Zr85–N79": 3.37}, "angles_deg": {"H161–F160–Zr85": 67, "N79–Zr85–F160": 74, "F160–H161–N79": 119, "Zr85–N79–H161": 42}, "stiff_vibrations_per_cm": [3398], "bonded_neighbours_Å": {"N79": "H161 1.02, Si43 1.70, Si67 1.71", "Zr85": "F160 1.93, F157 1.94, F158 1.99, N94 2.12, N99 2.32", "F160": "Zr85 1.93", "H161": "N79 1.02"}, "bader_charges_e": {"N79": -2.02, "Zr85": 2.69, "F160": -0.72, "H161": 0.45, "sum over the atoms from the gas": -0.27}, "gap_eV": {"r²SCAN+rVV10": 3.76, "HSE06-D3(BJ)": 4.61}, "dipole_e_Å": 0.12, "other_bonds_since_the_reactants": "Zr85–N100 and Zr85–N103 parted"}, {"state": "the path's end", "is": "a minimum", "energy_eV": -1.41, "lengths_Å": {"Zr85–F160": 1.95, "N79–H161": 1.02, "F160–H161": 2.67, "Zr85–N79": 3.85}, "stiff_vibrations_per_cm": [3399], "bonded_neighbours_Å": {"N79": "H161 1.02, Si43 1.69, Si67 1.71", "Zr85": "F157 1.95, F160 1.95, F158 1.98, N94 2.11, N148 2.40, N99 2.45", "F160": "Zr85 1.95", "H161": "N79 1.02"}, "bader_charges_e": {"N79": -2.04, "Zr85": 2.69, "F160": -0.74, "H161": 0.48, "sum over the atoms from the gas": -0.26}, "gap_eV": {"r²SCAN+rVV10": 3.89, "HSE06-D3(BJ)": 4.68}, "dipole_e_Å": 0.06, "other_bonds_since_the_reactants": "Zr85–N148 formed, and Zr85–N100 and Zr85–N103 parted"}]}, "structures": {"about": "Positions in Å of the reacting groups and the atoms that hold them, with the vacuum along +z. The minima and saddles are r²SCAN+rVV10's. The slab is periodic in its plane, so two bonded atoms may be printed a cell apart.", "the path's start": "Si43 1.49 2.21 10.10; Si67 2.72 -0.24 11.53; N79 2.04 1.38 11.54; Zr85 1.57 1.81 14.03; N94 2.19 3.77 13.27; N99 -0.40 2.48 13.10; N148 0.12 5.11 14.40; F157 1.11 2.75 15.67; F158 0.34 0.41 14.74; F160 3.22 1.00 14.76; H161 2.77 2.02 11.87", "the saddle": "Si43 1.51 2.21 10.09; Si67 2.68 -0.21 11.56; N79 2.01 1.36 11.47; Zr85 1.40 2.39 14.63; N94 2.22 3.82 13.29; N99 -0.39 2.48 13.16; N148 0.17 5.08 14.43; F157 1.71 3.45 16.22; F158 0.18 1.12 15.56; F160 2.92 1.21 14.73; H161 2.38 2.04 12.14", "the path's end": "Si43 1.51 2.22 10.09; Si67 2.68 -0.21 11.55; N79 2.01 1.35 11.46; Zr85 1.26 2.93 14.89; N94 2.23 3.88 13.27; N99 -0.22 2.24 13.07; N148 0.21 5.03 14.45; F157 2.16 3.91 16.31; F158 -0.29 2.25 15.92; F160 2.40 1.34 14.79; H161 2.24 2.00 12.21"}, "notes_on_the_results": {"doubts": ["At the path's start F160–H161 parted already. No saddle was located for that, and one may lie higher.", "At the saddle none of the step's own bonds is clearly forming or breaking: each is either well beyond a bond's length or little changed by the unstable mode, in which F158 moves most. So it's either a very loose saddle or that of another motion on the way, such as a group's turning. Values that rest on it are this path's, and a better path may lie lower."]}, "run_times": ["r²SCAN+rVV10 relaxation in VASP, with the learned potential PET-MAD choosing the steps (157 atoms): 1,132 s on 16 vCPUs (AMD EPYC).", "r²SCAN+rVV10 single point in VASP, after a rough start in RPBE, 20 runs (157 to 161 atoms): 287 to 522 s each on 32 vCPUs (AMD EPYC, Intel Xeon).", "search for the lowest product with the learned potential PET-MAD and D3(BJ), 4 runs (159 to 161 atoms): 442 to 976 s each on 16 vCPUs (AMD EPYC).", "r²SCAN+rVV10 relaxation in VASP, with the learned potential PET-MAD choosing the steps, 14 runs (157 to 161 atoms): 349 to 960 s each on 32 vCPUs (AMD EPYC, Intel Xeon).", "r²SCAN+rVV10 relaxation of a molecule in VASP, with the learned potential PET-MAD choosing the steps (2 atoms): 112 s on 8 vCPUs (AMD EPYC).", "r²SCAN+rVV10 single point of a molecule in VASP, after a rough start in RPBE (2 atoms): 94 s on 8 vCPUs (AMD EPYC).", "relaxations with the learned potential PET-MAD and D3(BJ) (159 atoms): 790 s on 8 vCPUs (AMD EPYC).", "search for the step's paths with the learned potential PET-MAD and D3(BJ), 2 runs (161 atoms): 13,471 to 19,517 s each on 16 vCPUs (AMD EPYC).", "starts for a second search with the learned potential PET-MAD and D3(BJ), 2 runs (161 atoms): 407 to 416 s each on 8 vCPUs (AMD EPYC).", "searches for saddles and their ends with a learned potential, and not DFT, 2 runs (161 atoms): 78 to 172 s each on one shared H100.", "r²SCAN+rVV10 search for saddles and their ends in VASP, with the learned potential PET-MAD choosing the steps, 2 runs (161 atoms): 9,540 to 9,588 s each on 32 vCPUs (AMD EPYC, Intel Xeon).", "rev-vdW-DF2 single point of a molecule in VASP, after a rough start in RPBE (2 atoms): 34 s on 8 vCPUs (AMD EPYC).", "RPBE single point of a molecule in VASP, after a rough start in RPBE (2 atoms): 20 s on 8 vCPUs (AMD EPYC).", "HSE06-D3(BJ) single point of a molecule in VASP, after a rough start in RPBE (2 atoms): 30 s on 8 vCPUs (AMD EPYC).", "rev-vdW-DF2 single point in VASP, after a rough start in RPBE, 11 runs (159 to 161 atoms): 201 to 594 s each on 16 vCPUs (AMD EPYC).", "RPBE single point in VASP, after a rough start in RPBE, 11 runs (159 to 161 atoms): 197 to 515 s each on 16 vCPUs (AMD EPYC, Intel Xeon).", "HSE06-D3(BJ) single point in VASP, after a rough start in RPBE, 11 runs (159 to 161 atoms): 433 to 1,845 s each on 32 vCPUs (AMD EPYC, Intel Xeon).", "r²SCAN+rVV10 force constants by finite differences in VASP, 13 runs (159 to 161 atoms): 2,327 to 7,658 s each on 32 vCPUs (AMD EPYC, Intel Xeon).", "r²SCAN+rVV10 force constants by finite differences in VASP (2 atoms): 263 s on 8 vCPUs (AMD EPYC).", "first guesses at the step's saddles with the learned potential PET-MAD and D3(BJ) (161 atoms): 516 s on 16 vCPUs (AMD EPYC).", "relaxations with a learned potential, and not DFT (161 atoms): 68 s on one shared H100.", "checks of the proposed structures with the learned potential PET-MAD and D3(BJ) (161 atoms): 43 s on 8 vCPUs (AMD EPYC).", "search for adsorbed complexes with the learned potential PET-MAD and D3(BJ), 4 runs (161 atoms): 681 to 1,345 s each on 16 vCPUs (AMD EPYC, Intel Xeon).", "r²SCAN+rVV10 search for a saddle and its ends in VASP, with the learned potential PET-MAD choosing the steps (161 atoms): 2,839 s on 32 vCPUs (Intel Xeon)."]}